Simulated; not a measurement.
{"material": "amorphous Hf₀.₆Ga₀.₄O₁.₁N₀.₄₇ on 4H-SiC", "family": "amorphous insulators on GaN and silicon carbide", "design": {"channel": "4H-SiC", "host": "Hf", "guest": "Ga", "share": 0.4, "nitrogen": 0.3}, "what": "one cell of amorphous Hf₀.₆Ga₀.₄O₁.₁N₀.₄₇", "formula": "Ga17Hf26N21O46", "method": "Quenched from the melt with the learned potential PET-MAD, which also gave the vibrations, and relaxed with its cell in r²SCAN (our DFT code). The gap with vibrations is from one snapshot, so its difference from the gap at rest is noisy. A gap is at Γ. It passes over one filled level for every 20 anions, and up to as many empty ones that are spread over fewer than ten atoms. The optical permittivity is from r²SCAN in VASP.", "check_against_measurements": {"summary": "Barriers for holes were compared with 18 photoemission values from three groups, mostly of simple oxides on GaN. A change of insulator within one group's values was 0.63 eV off, against 1.03 eV for predicting no change, but among the metal oxides alone it was hardly better than predicting no change. Barriers for electrons failed the same check (1.6 eV off, no better than no change), and oxynitrides, the interface's own dipole and the other properties are unchecked.", "properties": {"barrier for holes": {"bar": "missed, with an error in a change of 0.63 eV, where 0.5 was allowed and predicting no change gives 1.03", "least_change_taken_as_resolved": "0.65 eV"}}, "failed": {"barrier for electrons": "an error in a change of 1.63 eV, against a bar of 0.50 and 1.60 for predicting no change"}}, "known_limit": "Against 12 measured cases on GaN and SiC, ten of this method's conduction edges were within about 0.8 eV, as often high as low. MgO's was about 3 eV too low, and that of an oxide of Al and Ti 1.5 eV too high. So a change in the barrier for electrons between insulators was no better than predicting none.", "caveats": ["By our own rule, a cell is partly crystallised if its cations' strongest Bragg peak is over half a perfect crystal's. Glassy ones have 0.15 to 0.4 of it, and some lie between.", "The hybrid's gaps of these glasses can miss those of real films by about 2 eV either way. Silica's is 9.9 eV against a measured 8.9 (Afanas'ev and Stesmans, 2000), and MgO's barriers on GaN are 2.3 eV for holes and 0.1 for electrons, against a measured 1.2 and 2.8 (Supardan and colleagues, 2019)."], "quench_ps": 13.8, "partly_crystallised": false, "density_g_cm3": 7.63, "optical_permittivity_zz": 4.502, "gap_ev": {"r2scan": 3.18, "hse06": 4.025, "dielectric_dependent_pbe0": 4.535, "dielectric_dependent_pbe0_with_vibrations": 4.414}, "cations": {"Ga": {"anions_around": 4.059, "median_bond_angstrom": 1.917}, "Hf": {"anions_around": 6.077, "median_bond_angstrom": 2.126}}, "largest_force_left_ev_angstrom": 0.059, "structure_from_learned_potential": {"lattice_angstrom": [[11.442, 0.0, 0.0], [0.0, 11.442, 0.0], [0.0, 0.0, 11.442]], "sites_fractional": [["Ga", 0.6721, 0.4482, 0.5397], ["O", 0.0685, 0.8578, 0.5899], ["O", 0.3798, 0.6897, 0.5477], ["Ga", 0.345, 0.5307, 0.6045], ["N", 0.211, 0.1681, 0.4364], ["N", 0.1758, 0.9484, 0.8071], ["N", 0.1236, 0.8632, 0.1587], ["Hf", 0.9491, 0.9688, 0.5243], ["O", 0.2975, 0.9056, 0.5705], ["O", 0.204, 0.3193, 0.1594], ["O", 0.5299, 0.6694, 0.9106], ["O", 0.5758, 0.0461, 0.0441], ["O", 0.6935, 0.1697, 0.269], ["N", 0.0911, 0.0869, 0.055], ["Hf", 0.846, 0.1401, 0.3514], ["Ga", 0.0567, 0.2262, 0.137], ["Hf", 0.6884, 0.8311, 0.3621], ["O", 0.7349, 0.2327, 0.9306], ["Ga", 0.3075, 0.8727, 0.8759], ["Hf", 0.1137, 0.5655, 0.3437], ["O", 0.2995, 0.735, 0.964], ["Ga", 0.2083, 0.0139, 0.6531], ["Hf", 0.1216, 0.114, 0.8699], ["O", 0.1216, 0.7351, 0.3992], ["Hf", 0.6252, 0.3041, 0.7995], ["O", 0.5257, 0.2603, 0.1134], ["O", 0.9534, 0.6822, 0.7037], ["N", 0.8502, 0.9177, 0.6715], ["O", 0.9783, 0.4665, 0.7766], ["Hf", 0.1472, 0.7116, 0.0502], ["Hf", 0.9954, 0.8289, 0.2994], ["O", 0.6342, 0.8076, 0.6281], ["N", 0.9521, 0.9926, 0.3411], ["O", 0.5067, 0.5079, 0.5081], ["Ga", 0.6924, 0.9262, 0.069], ["Ga", 0.9182, 0.3473, 0.8759], ["N", 0.3392, 0.0874, 0.1943], ["Hf", 0.1985, 0.7479, 0.5622], ["O", 0.5907, 0.3329, 0.6206], ["N", 0.2443, 0.1617, 0.7162], ["N", 0.8161, 0.0464, 0.0501], ["Hf", 0.4017, 0.5661, 0.9123], ["Ga", 0.8392, 0.5367, 0.7305], ["N", 0.9397, 0.535, 0.3171], ["N", 0.0056, 0.7778, 0.9552], ["Ga", 0.9643, 0.2074, 0.6351], ["Hf", 0.6001, 0.3466, 0.2651], ["Hf", 0.1771, 0.4029, 0.0014], ["Hf", 0.3441, 0.2875, 0.7934], ["O", 0.1679, 0.7308, 0.7401], ["Ga", 0.5125, 0.0357, 0.7812], ["N", 0.9603, 0.2028, 0.8036], ["O", 0.0595, 0.0703, 0.6139], ["Hf", 0.1291, 0.5564, 0.7593], ["Hf", 0.6324, 0.7826, 0.8325], ["Ga", 0.8282, 0.6031, 0.4112], ["O", 0.6963, 0.376, 0.4015], ["Hf", 0.4691, 0.8555, 0.5775], ["O", 0.335, 0.481, 0.0603], ["N", 0.7877, 0.5545, 0.5696], ["O", 0.7182, 0.167, 0.7231], ["O", 0.06, 0.3119, 0.5536], ["O", 0.9668, 0.9894, 0.8759], ["N", 0.4848, 0.1793, 0.8456], ["O", 0.3206, 0.5865, 0.3289], ["O", 0.8597, 0.5673, 0.0609], ["N", 0.435, 0.298, 0.3494], ["O", 0.7701, 0.4113, 0.811], ["N", 0.7355, 0.8087, 0.9687], ["N", 0.8544, 0.1376, 0.5308], ["O", 0.4473, 0.8787, 0.7826], ["O", 0.5134, 0.8099, 0.412], ["Hf", 0.7102, 0.0276, 0.615], ["N", 0.9981, 0.3536, 0.0293], ["Hf", 0.4194, 0.1339, 0.0385], ["Hf", 0.3304, 0.4322, 0.2412], ["Hf", 0.4871, 0.6273, 0.3815], ["O", 0.1885, 0.4099, 0.3617], ["O", 0.3279, 0.9852, 0.991], ["O", 0.4815, 0.4133, 0.8489], ["Hf", 0.0218, 0.8402, 0.7777], ["O", 0.5075, 0.4983, 0.2503], ["O", 0.3256, 0.576, 0.7587], ["O", 0.1387, 0.5676, 0.9375], ["O", 0.2643, 0.2311, 0.9509], ["O", 0.7416, 0.6646, 0.7731], ["O", 0.7416, 0.3567, 0.1494], ["O", 0.2005, 0.3962, 0.8226], ["Ga", 0.2172, 0.255, 0.5769], ["Hf", 0.9733, 0.9422, 0.0523], ["O", 0.5253, 0.023, 0.613], ["N", 0.9694, 0.2574, 0.2765], ["Hf", 0.8083, 0.7461, 0.6171], ["N", 0.3405, 0.3635, 0.6136], ["Ga", 0.0921, 0.2747, 0.3876], ["O", 0.6523, 0.8785, 0.211], ["Ga", 0.4615, 0.3374, 0.5085], ["Ga", 0.8579, 0.7175, 0.0217], ["Hf", 0.894, 0.4393, 0.1635], ["Ga", 0.2207, 0.9955, 0.1311], ["N", 0.8589, 0.775, 0.4388], ["O", 0.668, 0.6465, 0.3627], ["O", 0.6635, 0.9742, 0.8085], ["O", 0.1348, 0.5822, 0.1726], ["Ga", 0.3293, 0.1673, 0.3299], ["O", 0.7139, 0.9823, 0.4457], ["O", 0.1781, 0.5676, 0.5731], ["Hf", 0.8141, 0.0844, 0.86], ["Hf", 0.6916, 0.1769, 0.0918], ["O", 0.8907, 0.8118, 0.1638]]}, "structure_after_r2scan": {"lattice_angstrom": [[11.303, 0.06, -0.121], [0.06, 11.581, 0.07], [-0.121, 0.07, 11.4]], "sites_fractional": [["Ga", 0.6735, 0.4486, 0.537], ["O", 0.0654, 0.8571, 0.5886], ["O", 0.3824, 0.692, 0.5544], ["Ga", 0.3432, 0.5318, 0.6048], ["N", 0.2137, 0.1695, 0.4374], ["N", 0.177, 0.9485, 0.8051], ["N", 0.1262, 0.861, 0.1605], ["Hf", 0.9422, 0.9649, 0.5223], ["O", 0.2959, 0.9076, 0.5701], ["O", 0.2059, 0.32, 0.1597], ["O", 0.533, 0.6659, 0.9077], ["O", 0.5746, 0.0493, 0.041], ["O", 0.6929, 0.1734, 0.268], ["N", 0.0921, 0.0853, 0.0568], ["Hf", 0.8488, 0.1409, 0.3471], ["Ga", 0.0587, 0.2249, 0.1345], ["Hf", 0.6873, 0.8305, 0.3592], ["O", 0.7369, 0.2306, 0.9288], ["Ga", 0.3086, 0.8706, 0.8789], ["Hf", 0.1151, 0.5651, 0.3563], ["O", 0.3012, 0.7339, 0.9683], ["Ga", 0.2091, 0.0172, 0.6515], ["Hf", 0.1238, 0.1113, 0.8713], ["O", 0.125, 0.736, 0.3995], ["Hf", 0.6245, 0.3008, 0.7949], ["O", 0.5225, 0.2601, 0.1111], ["O", 0.96, 0.6807, 0.7069], ["N", 0.8503, 0.9142, 0.6751], ["O", 0.9767, 0.4659, 0.7767], ["Hf", 0.1515, 0.707, 0.0547], ["Hf", 0.9982, 0.8285, 0.3001], ["O", 0.6334, 0.805, 0.6334], ["N", 0.9507, 0.9902, 0.3388], ["O", 0.5064, 0.5089, 0.5079], ["Ga", 0.6916, 0.9293, 0.0672], ["Ga", 0.919, 0.344, 0.8734], ["N", 0.3412, 0.0867, 0.1974], ["Hf", 0.1991, 0.7521, 0.5648], ["O", 0.5939, 0.3319, 0.6157], ["N", 0.243, 0.163, 0.7163], ["N", 0.8162, 0.0466, 0.0529], ["Hf", 0.4063, 0.5615, 0.9116], ["Ga", 0.8339, 0.5343, 0.7335], ["N", 0.941, 0.5348, 0.318], ["N", 0.0083, 0.7773, 0.9571], ["Ga", 0.9632, 0.2036, 0.6321], ["Hf", 0.5984, 0.3509, 0.2613], ["Hf", 0.1762, 0.4028, 0.9988], ["Hf", 0.3416, 0.2894, 0.7929], ["O", 0.1713, 0.7332, 0.7418], ["Ga", 0.5096, 0.035, 0.781], ["N", 0.9622, 0.2011, 0.8023], ["O", 0.0568, 0.0668, 0.6102], ["Hf", 0.124, 0.562, 0.76], ["Hf", 0.6321, 0.7822, 0.8323], ["Ga", 0.8292, 0.604, 0.4115], ["O", 0.6987, 0.383, 0.3965], ["Hf", 0.4688, 0.8544, 0.5753], ["O", 0.3354, 0.4808, 0.0585], ["N", 0.786, 0.5566, 0.5707], ["O", 0.7197, 0.1657, 0.7208], ["O", 0.0559, 0.3096, 0.5504], ["O", 0.9686, 0.9891, 0.878], ["N", 0.485, 0.1792, 0.8412], ["O", 0.3195, 0.5853, 0.3384], ["O", 0.8618, 0.568, 0.0613], ["N", 0.4343, 0.3028, 0.3468], ["O", 0.7672, 0.4088, 0.8106], ["N", 0.7378, 0.8138, 0.9681], ["N", 0.8505, 0.1344, 0.5269], ["O", 0.4494, 0.8783, 0.787], ["O", 0.5127, 0.8088, 0.4115], ["Hf", 0.7073, 0.0268, 0.6158], ["N", 0.9972, 0.3524, 0.0282], ["Hf", 0.415, 0.1346, 0.0409], ["Hf", 0.3249, 0.4387, 0.2407], ["Hf", 0.487, 0.628, 0.381], ["O", 0.1878, 0.4087, 0.3638], ["O", 0.3259, 0.9853, 0.9923], ["O", 0.4827, 0.4107, 0.8476], ["Hf", 0.0228, 0.8418, 0.7795], ["O", 0.5049, 0.5022, 0.2489], ["O", 0.3237, 0.5743, 0.7596], ["O", 0.1364, 0.5684, 0.9387], ["O", 0.2622, 0.2312, 0.9505], ["O", 0.7466, 0.665, 0.7786], ["O", 0.7395, 0.3591, 0.1447], ["O", 0.1979, 0.3993, 0.8215], ["Ga", 0.2169, 0.2573, 0.5763], ["Hf", 0.974, 0.9404, 0.0536], ["O", 0.5218, 0.0214, 0.6113], ["N", 0.9688, 0.2583, 0.2721], ["Hf", 0.8106, 0.744, 0.6201], ["N", 0.3394, 0.3664, 0.6128], ["Ga", 0.0916, 0.2757, 0.3863], ["O", 0.6479, 0.8808, 0.208], ["Ga", 0.4593, 0.3404, 0.5066], ["Ga", 0.8593, 0.7174, 0.0214], ["Hf", 0.8937, 0.4385, 0.164], ["Ga", 0.2238, 0.9921, 0.1351], ["N", 0.8605, 0.7739, 0.4411], ["O", 0.6685, 0.6485, 0.3594], ["O", 0.6644, 0.9754, 0.8074], ["O", 0.1445, 0.5789, 0.1812], ["Ga", 0.3306, 0.172, 0.3288], ["O", 0.7149, 0.9746, 0.449], ["O", 0.1749, 0.5717, 0.5692], ["Hf", 0.814, 0.0833, 0.8611], ["Hf", 0.6896, 0.1793, 0.0899], ["O", 0.8916, 0.8084, 0.1644]]}, "run_times": ["r²SCAN and HSE06 on the channel's crystal in our DFT code (8 atoms): 8 s on 16 vCPUs (Intel Xeon).", "melt, quench and vibrations of the glass with PET-MAD, 6 runs (110 atoms): 937 to 1,235 s each on 4 vCPUs (Intel Xeon).", "r²SCAN relaxation of the glass in our DFT code, 6 runs (110 atoms): 159 to 661 s each on 16 vCPUs (AMD EPYC, Intel Xeon).", "levels of the glass in our DFT code, once with HSE06 and twice with dielectric-dependent PBE0, 6 runs (110 atoms): 504 to 989 s each on 16 vCPUs (AMD EPYC, Intel Xeon).", "melt and quench of the insulator on the channel with PET-MAD, 10 runs (281 atoms): 1,004 to 1,650 s each on 16 vCPUs (AMD EPYC).", "r²SCAN relaxation of the stack in our DFT code, 10 runs (377 atoms): 273 to 536 s each on 16 vCPUs (AMD EPYC, Intel Xeon)."]}